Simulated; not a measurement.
{"formula": "RbK2ScV2O8", "space_group": "P-3m1", "property": "effective masses", "method": {"name": "r²SCAN without spin–orbit coupling or phonons, as the bare bands' conductivity masses, averaged over each edge's carriers at 300 K", "program": "The DFT code and BoltzTraP2 26.3.1", "known_error": "We have no test on bands as narrow as its holes', whose masses depend strongly on the functional, and whose real carriers often hop as small polarons, while in our tests the electrons' masses of 12 semiconductors were 8% off HSE06's."}, "notes": ["A carrier's mass is the harmonic mean over directions.", "The distance to the next band is the least at one k-point, among the states within 0.1 eV of the edge.", "The remaining notes are on the crystal's structure and ground state.", "In a chromate or an alkali metal's vanadate, the gap in r²SCAN can be too wide, as four were by 15 to 23% in our tests."], "structure": {"cell": {"a": 5.773, "c": 7.53}, "sites": [["Rb", "1a", 0, 0, 0], ["K", "2d", "1/3", "2/3", 0.3104], ["Sc", "1b", 0, 0, 0.5], ["V", "2d", "1/3", "2/3", 0.7441], ["O", "2d", "1/3", "2/3", 0.963], ["O", "6i", 0.1708, 0.8292, 0.6639]], "relaxed_in": "r²SCAN", "starting_structure": "a calculated one from the Materials Project"}, "values": {"electron_mass_mₑ": 1.6, "electron_masses_by_direction_mₑ": {"in the ab plane": 1.2, "along c": 3.6}, "electron_density_of_states_mass_mₑ": 2.6, "effective_density_of_conduction_states_at_300_K_per_cm3": 1e+20, "conduction_bottom_at": "Γ", "distance_to_the_next_conduction_band_eV": 0.0, "hole_mass_mₑ": 3.0, "hole_masses_by_direction_mₑ": {"in the ab plane": 3.0, "along c": 3.1}, "hole_density_of_states_mass_mₑ": 9.1, "effective_density_of_valence_states_at_300_K_per_cm3": 6.8e+20, "valence_top_at": "M", "distance_to_the_next_valence_band_eV": 0.0}, "ground_state": {"method": "r²SCAN", "program": "dft", "energy_above_hull_meV_per_atom": 0, "magnetic_order": "none"}, "notes_on_the_results": {"notes": ["Two bands meet at the conduction bottom, to within 5 meV."]}, "run_times": {"this_property": ["r²SCAN single point with band energies, 2 runs (14 atoms, 48 k-points): 7 s (bands at 1 k-point) and 12 s (bands at 38 k-points) on 4 vCPUs (Intel Xeon).", "r²SCAN single point with band energies, 4 runs (14 atoms, 48 k-points): from 14 s (bands at 254 k-points) to 28 s (bands at 233 k-points) on 16 vCPUs (Intel Xeon), summing to 78 s.", "BoltzTraP2, band interpolation and Boltzmann transport (14 atoms, 8 bands, 485 irreducible k-points): 6 s on 4 vCPUs (AMD EPYC).", "Together these used 22 vCPU-minutes."]}}